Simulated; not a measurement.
{"formula": "K2Zn2O3", "space_group": "P2_1/c", "property": "Bader charges", "method": {"name": "r²SCAN, with Bader's analysis of the density", "program": "our DFT code", "known_error": "In our tests on over 100 crystals, our DFT code's and VASP's mean charges of an element differed by 0.01 e in the median, and by about 0.3 e at most, in perchlorates, where our DFT code's match a calculation with all the electrons."}, "notes": ["A Bader charge is not an oxidation state: in a salt it's usually smaller, and in an alloy it also counts how the atoms share the space.", "Our own script averages the atoms' charges, and gives any maximum of the density on a bond between two like atoms of a non-metal or metalloid to those atoms.", "The remaining notes are on the crystal's structure and ground state.", "The gap of an oxide of Zn, Cd, In or tetravalent Sn in r²SCAN is often half the real one."], "caution": "The crystal's structure or ground state is in some doubt; see the notes after the results.", "structure": {"cell": {"a": 5.832, "b": 6.155, "c": 6.328, "beta": 114.26}, "sites": [["K", "4e", 0.1844, 0.1304, 0.4265], ["Zn", "4e", 0.3334, 0.6123, 0.5738], ["O", "2a", 0, 0, 0], ["O", "4e", 0.4104, 0.6396, 0.2929]], "relaxed_in": "r²SCAN", "starting_structure": "a calculated one from the Materials Project"}, "values": {"mean_charges_e": {"K": 0.81, "Zn": 1.22, "O": -1.35}, "mean_basin_volumes_Å3": {"K": 17.9, "Zn": 11.2, "O": 15.1}}, "ground_state": {"method": "r²SCAN", "program": "our DFT code", "energy_above_hull_meV_per_atom": 1, "magnetic_order": "none"}, "notes_on_the_results": {"notes": ["The remaining notes are on the crystal's structure and ground state.", "Learned potentials relaxed some other structures of this formula and put them higher, and DFT didn't calculate them, so one may still be lower."]}, "run_times": {"this_property": ["Our DFT code, r²SCAN single point with Bader charges (14 atoms, 180 k-points): 33 s on 4 vCPUs (Intel Xeon)."]}}